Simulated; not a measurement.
{"formula": "AcMnPtO6", "space_group": "P312", "property": "relaxed structure and formation energy", "method": {"name": "r²SCAN", "program": "our DFT code", "known_error": "On oxides and halides in our tests, it missed measured formation enthalpies by 0.07 eV per atom and volumes by 1% on average."}, "notes": ["A learned potential took the relaxation's first steps, and DFT finished it. No distortion of lower symmetry was looked for, except any that an order of spins or orbitals brings, so the crystal may be unstable against one.", "The values with spin–orbit coupling rest on a further run, with no atom moved and the spins started along c. All the others leave it out. In our tests on six compounds, our DFT code and VASP differed by 0.01 eV per atom on average in the coupling's effect on the formation energy.", "The hull is built from a list of measured and predicted phases of these elements, in the same method. Most of those were relaxed by a learned potential and then loosely by DFT, which in a few left the potential's cell as it was.", "In our tests the cohesive energies of 22 transition metals missed by 0.4 eV per atom on average, and a compound carries its elements' errors in proportion.", "The states at the Fermi level are averaged over about 0.1 eV.", "Through its 6 O, Mn shares edges with 3 Pt, and corners with 6 Ac. Through its 6 O, Pt shares edges with 3 Mn, and corners with 6 Ac. Through its 6 O, Ac shares corners with 6 Mn and 6 Pt.", "Our list of phases has no other structure of this formula, so none was compared.", "Actinium has no stable isotope, so this crystal is radioactive.", "Without a U, r²SCAN can turn an insulating oxide or halide with moments into a metal.", "r²SCAN can give a metal moments that are too large, or that the real one lacks, and can choose the wrong order."], "caution": "Some of these results are doubtful; see the notes after them.", "structure": {"cell": {"a": 5.126, "c": 5.343}, "sites": [["Mn", "1a", 0, 0, 0], ["Pt", "1c", "1/3", "2/3", 0], ["Ac", "1f", "2/3", "1/3", 0.5], ["O", "6l", 0.0368, 0.3201, 0.2003]], "relaxed_in": "r²SCAN", "before_relaxation": {"source": "a calculated one from the Alexandria database", "space_group": "P312", "cell": {"a": 5.203, "c": 5.379}, "sites": [["Mn", "1a", 0, 0, 0], ["Pt", "1c", "1/3", "2/3", 0], ["Ac", "1f", "2/3", "1/3", 0.5], ["O", "6l", 0.0346, 0.323, 0.2027]]}}, "values": {"formation_energy_eV_per_atom": -1.963, "energy_above_hull_meV_per_atom": 56, "cohesive_energy_eV_per_atom": 5.24, "band_gap_eV": 0.0, "states_at_fermi_level_per_eV_per_atom": 0.43, "unenhanced_sommerfeld_coefficient_mJ_per_K2_per_mol_of_atoms": 1.02, "density_g_per_cm3": 7.83, "volume_Å3_per_atom": 13.51, "magnetic_order": "ferrimagnetic", "kind_of_order_is_decided_in_this_method": true, "net_moment_μB_per_formula_unit": 2.0, "formation_energy_with_spin_orbit_eV_per_atom": -1.981, "band_gap_with_spin_orbit_eV": 0.0, "states_at_fermi_level_with_spin_orbit_per_eV_per_atom": 0.27, "dimensions_of_bonding": 3, "is_polar": false, "nearest_neighbours_Å": {"Mn–O": 1.89, "Pt–O": 1.98, "Ac–O": 2.51}, "neighbours": {"Mn": "6 O at 1.89 Å [MnO₆ octahedron, angles 82 to 96°]", "Pt": "6 O at 1.98 Å [PtO₆ octahedron, angles 78 to 97°]", "Ac": "6 O at 2.51 Å [AcO₆ octahedron, angles 84 to 98°]", "O": "1 Mn at 1.89 Å, 1 Pt at 1.98 Å (Mn–O–Pt 100°) and 1 Ac at 2.51 Å"}, "shortest_distances_of_other_pairs_Å": {"Mn–Pt": 2.96, "Mn–Ac": 3.99, "Pt–Ac": 3.99}, "lowest_mixture_of_other_formulas": [{"formula": "Ac4Pt6O19", "space_group": "I23", "share_of_atoms": 0.537, "formation_energy_eV_per_atom": -1.816, "structure_is_from": "Alexandria"}, {"formula": "Ac4Mn6O19", "space_group": "I23", "share_of_atoms": 0.269, "formation_energy_eV_per_atom": -2.635, "structure_is_by_analogy": true}, {"formula": "MnO2", "space_group": "P4_2/mnm", "share_of_atoms": 0.167, "formation_energy_eV_per_atom": -2.008, "structure_is_from": "the Materials Project"}, {"formula": "O2", "space_group": "C2/m", "share_of_atoms": 0.028, "formation_energy_eV_per_atom": -0.028, "structure_is_from": "the Materials Project"}], "energy_above_that_mixture_meV_per_atom": 56}, "notes_on_the_results": {"notes": ["The formation energy is relative to antiferromagnetic δ-Mn (lower in r²SCAN than its usual form), fcc Pt, fcc Ac and O₂ molecules.", "The Mn ions lie on a symmetry axis and, by a rough count from the net moment, may have their d level partly filled. Uniform strains that split it led to no clearly lower state, but no run started from a Jahn–Teller distortion that alternates from ion to ion. So r²SCAN could have missed a gap that needs such a distortion, or an order of the orbitals or charges."]}, "run_times": {"relaxation_and_ground_state": ["The learned potential PET-OMat, first guess at the structure, which DFT may not use (9 atoms): 7 s on 4 vCPUs (AMD EPYC).", "Our DFT code, r²SCAN single point, 15 runs: from 23 s (9 atoms, 294 k-points, light settings) to 1.7 min (9 atoms, 6×6×6 k-mesh, spin-polarised, light settings) on 4 vCPUs (Intel Xeon), summing to 16 min.", "Our DFT code, r²SCAN single point, 13 runs (spin-polarised): from 13 s (18 atoms, 147 k-points, light settings) to 2.5 min (36 atoms, 300 k-points) on 16 vCPUs (Intel Xeon), summing to 12 min.", "Our DFT code, r²SCAN relaxation (9 atoms, 448 k-points, spin-polarised, 6 steps): 76 s on 16 vCPUs (Intel Xeon).", "Our DFT code, r²SCAN single point with band energies, 3 runs (9 atoms, 1,200 k-points, spin-polarised): from 36 s (bands at 24 k-points) to 88 s (bands at 25 k-points) on 16 vCPUs (Intel Xeon), summing to 3.4 min.", "Our DFT code, r²SCAN single point with density of states (9 atoms, 6×6×6 k-mesh, 12×12×12 k-mesh for the density of states, spin-polarised): 45 s on 16 vCPUs (Intel Xeon).", "Our DFT code, r²SCAN+SOC single point with density of states (9 atoms, 6×6×6 k-mesh, 12×12×12 k-mesh for the density of states): 6.4 min on 16 vCPUs (Intel Xeon).", "Together these used 7.5 vCPU-hours."]}}